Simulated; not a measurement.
{"formula": "BaCuScS3", "space_group": "Cmcm", "property": "barrier to an ion's migration", "of": {"ion": "Cu", "charge": 1, "mechanism": "interstitial", "path": "the easiest"}, "method": {"name": "HSE06 in a supercell, on paths from nudged elastic bands in the learned potential PET-MAD", "program": "The DFT code, with UPET 0.3.1 and ASE 3.30 for the paths", "known_error": "In our tests on 21 barriers of charged defects in insulators, nearly all of them vacancies, HSE06 missed the measured one by 0.16 eV on average and was too low in 17, where r²SCAN missed by 0.13 eV."}, "notes": ["The barrier is the least energy, above the lowest form of one isolated interstitial, at which the hops that were found join into an endless path. The energy to make the interstitial, its binding to other defects, and zero-point motion are left out.", "The supercell has 72 atoms and repeats every 11.7 Å, with the crystal's lattice held. The interstitial is made by adding Cu⁺, against a uniform background charge, so no polaron goes with it. The lattice is r²SCAN's, and HSE06's own could give another barrier. The potential has no notion of charge, so its own energies may be those of another charge.", "The potential's own figures, the hops' lengths and the size corrections come from structures that the learned potential PET-MAD relaxed and DFT didn't. The potential was trained on r²SCAN, and has no notion of charge.", "Each energy has its own size correction, for the strain between the defect and its periodic copies, which the potential finds in a cell of 288 atoms.", "HSE06 samples the supercell's whole zone with one special k-point.", "The search follows a limited number of forms and hops, and can miss a lower path.", "Fixed settings of the search for hops, unless a run says otherwise: BFGS relaxes the defect's forms to 0.015 eV/Å or for 150 steps, whichever comes first. Each hop is first relaxed halfway along, in up to 5 of the roomiest ways past the atoms in between. Only hops that may bear on a barrier, and a few more, get a band, by one of those ways. Another way gets one only if its middle lies below that band's top, so a lower way can be missed. A band starts with 5 to 9 images between its ends, and has springs of 1 eV/Å² and the improved tangent. FIRE moves it to 0.3 eV/Å or for 25 steps, and then, with its top image climbing and looser limits for the others, to 0.04 eV/Å or for 80 steps. A band that passes a resting place is split there. A top image that hasn't settled is then moved on its own, by BFGS. A hop is given up if its ends relax to other places, if over 0.12 eV/Å is left on its top image, or if an atom jumps over 2.2 Å between images. In a larger cell BFGS relaxes each form and saddle to 0.01 eV/Å or for 110 steps, with a saddle kept from moving along its unstable mode, or along its band if none is found. It counts as lost there if its fastest atom's distance to one of its 4 nearest neighbours changes by over 0.3 Å. Any band still running 120 minutes into the search is stopped, and so is any relaxation at 180 minutes.", "Fixed settings of the denser bands in PET-MAD: up to 12 hops that still have no saddle, and may decide the easiest path or the barrier that was asked for, get such bands from two starts, and keep the lower. Those have 7 to 35 images between their ends, whatever number the run has set, and springs of 5 eV/Å². FIRE moves them whole for up to 250 steps, and only then do their top images climb, by BFGS. They are given up 220 minutes into the search, and in this potential the search's other two limits on time are 180 minutes longer than usual.", "Fixed settings of DFT's correction of a hop: it takes up to 10 quasi-Newton steps, which start from the potential's force constants and move no atom over 0.2 Å. They end once the next is predicted to change the energy by under 0.02 eV, or 0.06 after the last that is allowed, and that change is added. A saddle whose first forces reach 0.15 eV/Å (rms) is also tested by a step off it, if any step is left. HSE06 takes its own such steps after the semilocal functional's, from that one's geometry and force constants wherever it has settled the cell.", "The remaining notes are on the crystal's structure and ground state.", "r²SCAN puts Cu's and Ag's filled d levels too high, so such a compound's gap is typically 0.6 to 1.1 eV too narrow, and can close."], "structure": {"cell": {"a": 3.894, "b": 13.446, "c": 9.804}, "sites": [["Ba", "4c", 0, 0.256, 0.25], ["Cu", "4c", 0, 0.5329, 0.25], ["Sc", "4a", 0, 0, 0], ["S", "4c", 0, 0.9375, 0.25], ["S", "8f", 0, 0.3732, 0.5544]], "relaxed_in": "r²SCAN", "starting_structure": "a calculated one from the Materials Project"}, "values": {"barrier_eV": 0.4, "path_crosses_the_crystal": "along a", "hops_calculated_in_DFT": [{"between": "form A and form A", "length_Å": 2.42, "saddle_above_the_lowest_form_eV": 0.4}], "neighbours_of_the_moving_ion": {"at_the_limiting_saddle": "2 S at 2.12 Å and 2 Ba at 3.06 Å", "nearest_other_atom_there": "S at 3.35 Å", "nearest_S_there_had_they_not_moved": "1.99 Å"}, "size_correction_in_the_barrier_eV": -0.01, "by_the_learned_potential_alone": {"barrier_eV": 0.45, "energies_along_the_limiting_hop_without_size_correction_eV": [0.0, 0.13, 0.37, 0.46, 0.38, 0.15, 0.01], "limiting_hop_bows_by_Å": 0.0}}, "ground_state": {"method": "r²SCAN", "program": "dft", "energy_above_hull_meV_per_atom": 0, "magnetic_order": "none"}, "notes_on_the_results": {"notes": ["As the potential relaxes it, without DFT, the interstitial can rest in several forms. Form A is at (0.00, 0.20, 0.52), with 3 S at 2.27 Å, 1 more S at 2.80 Å, 1 Sc at 2.80 Å and 3 Ba at 3.11 to 3.21 Å. Form B, which is 0.79 eV higher, is at (0.00, 0.43, 0.14), with 3 S at 2.17 to 2.33 Å, 1 more S at 2.70 Å, 2 Sc at 2.66 to 2.76 Å, 1 Ba at 2.96 Å and 1 Cu at 2.32 Å.", "For comparison, r²SCAN by the DFT code puts the limiting saddle 0.41 eV above the same form of the interstitial, with the same correction for the cell's size, where HSE06 has 0.40. r²SCAN's forces were already small for the interstitial and the saddle, which it left as the potential had relaxed them.", "On the interstitial as the potential had relaxed it, HSE06 found forces of 0.10 eV/Å (rms), and took 1 step, which moved atoms by up to 0.07 Å. On the saddle as the potential had relaxed it, HSE06 found forces of 0.11 eV/Å (rms), and took 1 step, which moved atoms by up to 0.05 Å.", "Of 18 candidate hops, the potential has a finished band for 14. The search dropped 3 of the 18 beforehand, for lying over about 5 eV halfway or for sliding to another resting place. With no correction for the cell's size, it has the limiting hop's top at 0.46 eV. The lowest hops that this calculation left to the potential are one from form B to form B, in which 2 atoms move together, by 1.77 and 1.77 Å, with its top at 1.08 eV; one from form A to form B, of 2.77 Å, at 1.16 eV; one from form A to form B, in which 2 atoms move, but not in step, by 3.99 and 1.77 Å, at 1.55 eV. Those with no finished band include one from form A to form B, in which 2 atoms move, by 4.24 and 1.77 Å, whose roughly relaxed middle lies at 1.92 eV.", "HSE06's barrier was sought only for the easiest path. In the semilocal functional, the easiest path takes 0.41 eV, and joining hops into one network in all three directions takes 1.49 eV, by a calculation that rests partly on structures which only the potential relaxed.", "In the supercell the potential has 0.46 eV for the saddle that limits its own easiest path, and on the same structures, with no atom moved, a second potential, PET-OMat, has 0.46 eV."]}, "run_times": {"this_property": ["HSE06 single point, 5 runs: from 12 s (12 atoms, 24 k-points) to 78 s (73 atoms, 1 k-point, charged cell) on 16 vCPUs (AMD EPYC), summing to 5.1 min.", "r²SCAN single point, 3 runs: from 7 s (12 atoms, 24 k-points) to 28 s (73 atoms, 1 k-point, charged cell) on 4 vCPUs (AMD EPYC), summing to 63 s.", "The learned potential PET-MAD, relaxations and nudged elastic bands for an interstitial's hops, then single points of the smaller cell in PET-OMat (73 atoms, at least 14 paths, minima and saddles relaxed again with 289 atoms): 45 min on 16 vCPUs (AMD EPYC).", "The learned potential PET-MAD, finite-difference Hessian to precondition DFT's steps, 2 runs (73 atoms): 48 to 50 s each on 4 vCPUs (AMD EPYC).", "Together these used 14 vCPU-hours."]}}